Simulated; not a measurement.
{"property": "capture of carriers at a defect's level", "host": "Hf₀.₅Zr₀.₅O₂ in hafnia's polar orthorhombic form, with Hf and Zr in alternate (001) planes", "formula": "HfZrO4", "space_group": "Pc", "defect": "Si on a site of Hf next to Ta on a site of Hf", "symbol": "Si_Hf–Ta_Hf", "level": "(-2/-3)", "series": ["Capture at the levels of Si_Hf–Ta_Hf in Hf₀.₅Zr₀.₅O₂ in hafnia's polar orthorhombic form, with Hf and Zr in alternate (001) planes", "Capture at the (-2/-3) level of Si_Hf in Hf₀.₅Zr₀.₅O₂ in hafnia's polar orthorhombic form, with Hf and Zr in alternate (001) planes, alone and with a neighbouring defect", "Capture at the (-2/-3) level of Ta_Hf in Hf₀.₅Zr₀.₅O₂ in hafnia's polar orthorhombic form, with Hf and Zr in alternate (001) planes, alone and with a neighbouring defect"], "method": "Every value is calculated by DFT, and not measured, in our plane-wave PAW DFT code. Each is under its method's name: the screened hybrid HSE06; DD-r²SCAN, which is r²SCAN with a share of 1/ε∞ = 0.205 of unscreened exact exchange; the middle-range hybrid HISS; or plain r²SCAN, whose gap is too narrow. The cell has 144 sites, on r²SCAN's lattice, with one mean-value k-point and smooth cutoffs centred on 510 eV (HSE06 and HISS) and 540 eV (DD-r²SCAN and r²SCAN). Each charge's start came from a search of many sites, shapes and spins in r²SCAN and HSE06, on an earlier build. HSE06 relaxed those starts. To find two states that a downhill path joins, one charge's structure is then given the other charge and relaxed. Each method relaxed both states at those spins, and followed each along the line through the minima, with closed shells kept unpolarised. Lower electronic states were searched for at both minima's structures, and not at the other points. The points take a looser SCF tolerance than the default, which moved a test's energy by under 0.2 meV. Where the carrier leaves its orbital on the defect, the difference of the two curves is extended as a straight line. Levels have Kumagai and Oba's correction (Phys. Rev. B 89, 195205), and count from that method's own band edges. The ions beyond the cell are added, as a second vibration that a point charge displaces, to the relaxation energies, Huang–Rhys factors, light, barriers and cross-sections. Cross-sections follow Alkauskas, Yan and Van de Walle (Phys. Rev. B 90, 075202), on each method's anharmonic curves. All take HSE06's electron–phonon coupling with the bands within 26 meV of the edge, uncorrected for the cell's charge, and a point charge's Sommerfeld factor at HSE06's harmonic mean mass. That analysis is by our own code. There is no spin–orbit coupling, dispersion term, vibrational entropy or narrowing of the gap by vibrations.", "lab_check": {"result": "This kind missed most of the marks that were set before it was compared with measurements. Only its levels passed. The figures are HSE06's, mostly for Si, Ge and GaN, and no gate oxide or silicon nitride was checked.", "levels": "Passed in HSE06 and DD-r²SCAN, and missed in the other two. 55 of 57 were found, and missed by 0.13 eV on average (10% of the gap), and by up to 0.67. DD-r²SCAN's missed by 0.13, HISS's by 0.18 and r²SCAN's by 0.28. Differences within a host missed by 0.14 eV, which is 90% of their mean size, though those over 0.2 eV had the right sign in 93% of pairs. The only three in oxides (Ga₂O₃ and ZnO) were all about 0.4 eV too shallow (34 to 71% of their depth). HSE06's gaps of GaN and AlN are 8% too narrow, and the other hybrids' 5 to 16% too wide. Oxides' gaps may be further off.", "relaxation_energies": "Missed. 20 were too large by 0.17 eV on average (53% of the measured mean), as an offset and not a factor, and the other hybrids' were larger still. In GaN about 0.07 eV of that comes from how the measured ones are defined. Changes within a host were good to 28%, and those over 0.1 eV had the right sign in 96% of pairs. Ten phonon energies were 37% too low, largely as they leave out the ions beyond the cell.", "light": "Missed. All 16 energies were too low, by 0.45 eV on average (17%; DD-r²SCAN's missed by 12% and HISS's by 11%) and by up to 1.3 in ZnO, though changes over 0.2 eV within a host all had the right sign. Ten widths in GaN were within 11% on average, but their order was unreliable.", "cross_sections": "Missed badly. 30 of 44 got a value. The 16 that release under three times their relaxation energy were off by a median factor of 10, and by up to 10⁵. The other 14 were off by a median factor of about 6,000, and by up to 10¹⁰ or more, nearly all too low, as were all 7 at attractive centres.", "barriers": "Missed. The cross-sections' own had a value for only 11, which missed by 0.02 eV on average, or as much as their size. Of the 16 classical barriers on the curves, 8 were under 0.1 eV, and the rest were 0.12 to 2.3 eV. So a high barrier or a small cross-section here doesn't show that the real capture is slow."}, "known_error": "A random sample, of 69 levels of 25 defects, was repeated in HSE06 in a cell about twice as large, at one k-point. In gaps over 2 eV the levels moved by 0.3% of the gap on average, the relaxation energies by 1.5% of their mean and the barriers by 5% of theirs. In narrower gaps those were 1.3%, 7% and 27%, the last mostly in a few cases. Cross-sections typically moved under twofold, but at worst by over 10⁵ (in Ge). By the later, fuller set of those repeats, about one in nine distances between the minima, and one in seven Huang–Rhys factors, moved by 10% or more. Searching 26 crossings in all coordinates changed their barriers by about 20% of their mean, and lowered 5 by over 0.1 eV. In a small cell, VASP's HSE06 repeated 172 sums of the two relaxation energies to 0.3% of their mean in the wider gaps, and to 0.5% in the narrower. In one more it ended in another electronic state, and was 55% higher. A barrier that rests on an extended curve is rough. Searching 61 defects again, with three times the random moves, found a lower state at 7 of their 183 stable charges (4%).", "definitions": "Q is the mass-weighted distance along the straight line from the higher charge's minimum (x = 0) to the lower's (x = 1). A charge's relaxation energy is its energy at the other's structure above its own minimum. Its phonon energy is from the cell's curvature along Q about that minimum, and its Huang–Rhys factor counts the phonons in its relaxation. A barrier on the curves is the least classical energy at which the two states meet, with the carrier at its band's edge. Tunnelling or a crossing off the line can make a real activation energy far lower, and a repulsive centre's field adds to it. Marcus's is (released − λ)²/4λ, for the mean relaxation energy λ, where the two are within twofold. A capture is inverted if it releases more than the final charge's relaxation energy. Light's energies are vertical ones, between the level and that band's edge. They're given where they lie in the gap and both charges keep the carrier on the defect, and don't show that it glows. A width is at half height, for a Gaussian. It takes one vibration along the line for all those in the cell, and so is narrower than they would give wherever soft and stiff ones both take part. A cross-section is for direct capture by many phonons alone, into one final structure, and is the coefficient over √(3kT/m), with the density-of-states mass. It leaves out capture through excited or hydrogen-like states, other vibrations, Auger capture and light, so a real one can be far larger. The carrier is taken to be in its band, though many oxides trap holes by themselves. A host's atom between the sites, with an empty site beside it, has sometimes just swung aside by about 1 Å, with its bonds whole. A small v is a vacancy.", "notes_with_values_in_HSE06_unless_they_name_another_method": ["In this host HSE06 traps a hole with no defect, about 0.35 eV from its band's edge. So a defect binds one only by as much as its level is deeper than that.", "Some of these results are doubtful; see the notes after them."], "band_gap_eV": {"HSE06": 5.62, "DD-r²SCAN": 6.33, "HISS": 6.49, "r²SCAN": 4.47}, "level_above_valence_band_eV": {"HSE06": 5.37, "DD-r²SCAN": 5.84, "HISS": 6.31, "r²SCAN": 4.5}, "distance_between_the_minima_u½Å": {"HSE06": 5.69, "DD-r²SCAN": 5.74, "HISS": 5.86, "r²SCAN": 5.1}, "longest_move_of_an_atom_Å": {"HSE06": 0.44, "DD-r²SCAN": 0.45, "HISS": 0.44, "r²SCAN": 0.42}, "part_of_each_relaxation_energy_from_ions_beyond_the_cell_eV": 0.29, "states": [{"charge": -2, "net_spin_μB": 1, "structure_in_HSE06": "One Si lies 0.50 Å from a 7-fold site of Hf, with 3 O at 1.74 to 1.80 Å. One Ta lies on a 7-fold site of Hf, with 7 O at 1.98 to 2.20 Å. Those two atoms are 3.78 Å apart.", "relaxation_energy_eV": {"HSE06": 1.05, "DD-r²SCAN": 1.11, "HISS": 1.28, "r²SCAN": 0.89}, "phonon_energy_meV": {"HSE06": 23, "DD-r²SCAN": 23, "HISS": 25, "r²SCAN": 21}, "Huang_Rhys_factor": {"HSE06": 37.0, "DD-r²SCAN": 39.0, "HISS": 43.0, "r²SCAN": 33.0}}, {"charge": -3, "net_spin_μB": 0, "structure_in_HSE06": "One Si lies 0.66 Å from a 7-fold site of Hf, with 3 O at 1.70 to 1.75 Å and 1 Zr at 2.75 Å. One Ta lies on a 7-fold site of Hf, with 7 O at 1.92 to 2.19 Å. Those two atoms are 3.69 Å apart.", "relaxation_energy_eV": {"HSE06": 0.9, "DD-r²SCAN": 0.98, "HISS": 1.0, "r²SCAN": 0.66}, "phonon_energy_meV": {"HSE06": 22, "DD-r²SCAN": 23, "HISS": 23, "r²SCAN": 20}, "Huang_Rhys_factor": {"HSE06": 31.0, "DD-r²SCAN": 34.0, "HISS": 34.0, "r²SCAN": 22.0}}], "electron_capture": {"reaction": "Si_Hf–Ta_Hf(-2) + e⁻ → Si_Hf–Ta_Hf(-3)", "centre": "repulsive", "energy_released_eV": {"HSE06": 0.25, "DD-r²SCAN": 0.49, "HISS": 0.19, "r²SCAN": -0.03}, "Marcus's_barrier_eV": {"HSE06": 0.14, "DD-r²SCAN": 0.07, "HISS": 0.2, "r²SCAN": 0.21}, "absorbed_light_that_frees_the_carrier_eV": {"HSE06": 1.3, "DD-r²SCAN": 1.6, "HISS": 1.46, "r²SCAN": 0.86}, "doubts_on_the_cross_section": "The coupling along the line is very weak, as it is where symmetry forbids it, so other vibrations, or a band just past the edge, may carry the capture.", "direct_multiphonon_cross_section_at_300_K_cm²": {"HSE06": 9.7e-24, "DD-r²SCAN": 3.8e-22, "HISS": "under 1e-24", "r²SCAN": "under 1e-24"}, "in_HSE06": {"coupling_eV_per_u½Å": 0.0007, "coupling_taken_at": "Si_Hf–Ta_Hf(-3)", "Sommerfeld_factor_at_300_K": 0.0004, "coefficient_at_300_K_cm³_per_s": 8.4e-17, "cross_section_cm²": {"150 K": "under 1e-24", "450 K": 2.5e-22}, "its_activation_energy_near_300_K_eV": 0.24}}, "hole_capture": {"reaction": "Si_Hf–Ta_Hf(-3) + h⁺ → Si_Hf–Ta_Hf(-2)", "centre": "attractive", "energy_released_eV": {"HSE06": 5.37, "DD-r²SCAN": 5.84, "HISS": 6.31, "r²SCAN": 4.5}, "barrier_on_the_curves_eV": {"HSE06": "over 2.5", "DD-r²SCAN": "over 2.5", "HISS": "over 2.5", "r²SCAN": "over 2.5"}, "Marcus's_barrier_eV": {"HSE06": "over 2.5", "DD-r²SCAN": "over 2.5", "HISS": "over 2.5", "r²SCAN": "over 2.5"}, "emitted_light_eV": {"HSE06": 4.32, "DD-r²SCAN": 4.74, "HISS": 5.03, "r²SCAN": 3.6}, "its_width_at_0_K_eV": {"HSE06": 0.41, "DD-r²SCAN": 0.42, "HISS": 0.42, "r²SCAN": 0.41}, "doubts_on_the_cross_section": "In HSE06 the capture releases over three times its relaxation energy, where one vibration gives far too little, and other routes usually take over. An attractive centre often captures much faster through its hydrogen-like states.", "direct_multiphonon_cross_section_at_300_K_cm²": {"HSE06": "under 1e-24", "DD-r²SCAN": "under 1e-24", "HISS": "under 1e-24", "r²SCAN": "under 1e-24"}, "in_HSE06": {"coupling_eV_per_u½Å": 0.0078, "coupling_taken_at": "Si_Hf–Ta_Hf(-3)", "Sommerfeld_factor_at_300_K": 27.0}}, "agreement_between_methods": {"the_level_lies": {"in the gap's upper half": "HSE06, DD-r²SCAN and HISS", "outside the gap": "r²SCAN"}, "the_lower_barrier_on_the_curves_is": {"the electron's": "HSE06, DD-r²SCAN, HISS and r²SCAN"}, "the_electron's_capture_is": {"not inverted": "HSE06, DD-r²SCAN, HISS and r²SCAN"}, "the_hole's_capture_is": {"inverted": "HSE06, DD-r²SCAN, HISS and r²SCAN"}, "range_of_λ_among_the_hybrids_as_percent_of_its_mean": 16}, "atoms_in_HSE06": {"orbital_that_takes_the_carrier": "By Löwdin's projections at x = 0.5 and one k-point, which can make like atoms differ, it has 37% on Ta1 (mostly d), 19% on Zr1 (mostly d), 9% on Zr4 (mostly d) and 8% on Zr2 (mostly d), and 3% on the half of the atoms that is furthest from the defect.", "bonds_and_near_distances_that_change_most_Å_from_-2_to_-3": ["Zr1–Si1 3.259 → 2.745", "Zr1–O13 2.282 → 2.702", "O2–Zr3 3.190 → 2.824", "Zr1–O15 2.078 → 2.356", "O12–Hf1 2.278 → 2.415", "Zr1–O14 2.114 → 2.234"], "columns": "atom | place at x = 0, in Å from the defect's middle | move to x = 1, in Å | moments at x = 0 and 1, in μB | Bader charges likewise", "nearest_atoms": ["Si1 | -1.26 1.41 -0.04 | 0.15 0.08 -0.11 | 0.00 0.00 | 1.87 1.89", "Ta1 | 1.26 -1.41 0.04 | -0.02 0.04 -0.03 | 0.65 0.00 | 2.71 2.66", "O1 | -2.20 2.76 -0.59 | -0.07 -0.13 -0.05 | 0.00 0.00 | -1.53 -1.54", "O2 | 0.31 1.99 -0.69 | -0.10 0.40 -0.16 | 0.01 0.00 | -1.52 -1.54", "O3 | -0.89 1.97 1.62 | 0.01 -0.03 -0.12 | 0.00 0.00 | -1.51 -1.55", "O4 | 0.05 -0.84 -1.42 | 0.04 -0.30 -0.08 | 0.01 0.00 | -1.34 -1.33", "O5 | -0.09 -0.61 1.39 | -0.01 -0.13 0.03 | 0.03 0.00 | -1.33 -1.34", "O6 | 0.38 -3.20 -0.56 | 0.04 -0.07 0.12 | 0.02 0.00 | -1.36 -1.35", "O7 | 2.94 -2.42 -0.73 | -0.03 -0.01 0.00 | 0.02 0.00 | -1.37 -1.37", "O8 | 1.78 -2.45 1.83 | 0.01 -0.01 0.01 | 0.01 0.00 | -1.36 -1.35", "O9 | 2.38 0.00 -1.21 | 0.03 -0.04 -0.02 | 0.02 0.00 | -1.38 -1.39", "O10 | 2.48 -0.07 1.30 | -0.01 -0.02 -0.01 | 0.02 0.00 | -1.38 -1.39", "O11 | -2.98 -0.12 1.38 | 0.06 0.02 -0.04 | 0.00 0.00 | -1.33 -1.34", "Zr1 | 0.86 0.88 -2.46 | -0.21 -0.09 0.32 | 0.02 0.00 | 2.73 2.30", "Zr2 | 0.84 0.87 2.50 | 0.00 -0.03 -0.06 | 0.04 0.00 | 2.71 2.67", "Zr3 | -1.73 3.64 -2.51 | 0.03 0.00 0.00 | 0.00 0.00 | 2.72 2.72", "Hf1 | 1.24 3.67 0.06 | 0.05 0.10 0.04 | 0.00 0.00 | 2.76 2.75", "O12 | -0.37 4.65 -1.23 | -0.07 0.14 -0.02 | 0.00 0.00 | -1.39 -1.38", "Zr4 | -1.74 -1.35 -2.36 | -0.01 -0.01 -0.05 | 0.03 0.00 | 2.73 2.64", "O13 | 2.47 -0.08 -3.77 | 0.06 -0.10 -0.06 | 0.00 0.00 | -1.39 -1.36", "O14 | -0.16 -0.36 -3.83 | -0.04 -0.04 0.00 | 0.00 0.00 | -1.38 -1.40", "O15 | 1.76 2.58 -3.23 | 0.01 -0.04 0.00 | 0.00 0.00 | -1.38 -1.37"]}, "curves_in_HSE06": {"columns": "x | Q in u½Å | the cell's energy in eV above its own minimum, of Si_Hf–Ta_Hf(-2) | of Si_Hf–Ta_Hf(-3). Brackets mark a point that the curve leaves out, as one charge's electrons are changing their state there or before it, and a dash one that wasn't obtained.", "points": ["-0.88 | -5.00 | 2.624 | –", "-0.67 | -3.83 | 1.421 | (2.257)", "-0.47 | -2.66 | 0.617 | (1.442)", "-0.33 | -1.89 | 0.287 | 1.087", "0.00 | 0.00 | 0.000 | 0.613", "0.25 | 1.42 | 0.095 | 0.436", "0.50 | 2.84 | 0.273 | 0.271", "0.75 | 4.27 | 0.470 | 0.093", "1.00 | 5.69 | 0.766 | 0.000", "1.33 | 7.58 | 1.576 | 0.275", "1.48 | 8.40 | 2.161 | 0.622", "1.68 | 9.57 | 3.306 | 1.425", "1.88 | 10.72 | 4.842 | 2.625"]}, "host_crystal": {"primitive_cell_Å": ["0.0000 5.0511 0.0000", "-0.0077 0.0000 5.0781", "5.2654 0.0000 -0.0080"], "supercell_matrix": [[-2, 1, -1], [1, -2, -1], [-1, -2, 1]], "nearest_image_Å": 12.5, "means_over_directions_in_r²SCAN": {"optical_permittivity": 4.88, "static_permittivity": 23.6, "mean_longitudinal_optical_phonon_meV": 83}, "masses_of_one_band_and_valley_in_HSE06": {"electron": {"density_of_states": 1.8, "harmonic_mean": 1.8}, "hole": {"density_of_states": 2.5, "harmonic_mean": 1.7}}}, "notes_on_the_results": {"notes_with_values_in_HSE06_unless_they_name_another_method": ["Si_Hf–Ta_Hf(-3) is never the lowest charge (a negative U), by at least 0.01 eV: -2 and -4 are equal at 5.35 eV from the valence band's edge.", "In the search for starts Si_Hf–Ta_Hf(-3) had another spin within 0.1 eV, so its spin is undecided.", "At the other charge's structure Si_Hf–Ta_Hf(-3) has a lower electronic state than the one whose values are given: by 0.21 eV in HSE06 (net spin 2 μB), 0.31 eV in DD-r²SCAN (net spin 2 μB), 0.36 eV in HISS (net spin 2 μB) and 0.16 eV in r²SCAN (net spin 2 μB).", "In the search for starts this pair at -3 lay above its separated parts at every Fermi level, so there it isn't bound, and would last only while they can't move.", "When the lowest Si_Hf–Ta_Hf(-3) was given a hole, it relaxed to a state 0.30 eV above the lowest Si_Hf–Ta_Hf(-2).", "In r²SCAN the level lies outside the gap, so one of the two charges would give up its carrier to a band."]}, "run_times": ["HSE06 relaxation and search for lower electronic states in our DFT code, 4 runs (144 atoms): 39 to 72 s each on one H100.", "HSE06 in our DFT code: both charges' relaxations, the points of both curves, and the searches for lower electronic states (144 atoms): 276 s on one H100.", "HSE06 relaxation of the perfect supercell, and band edges in the primitive cell, in our DFT code (144 atoms): 24 s on one H200.", "HSE06 electron–phonon couplings with the band edges in our DFT code (144 atoms): 102 s on one H100.", "DD-r²SCAN in our DFT code: both charges' relaxations, the points of both curves, and the searches for lower electronic states (144 atoms): 369 s on one H100.", "DD-r²SCAN relaxation of the perfect supercell, and band edges in the primitive cell, in our DFT code (144 atoms): 24 s on one H200.", "HISS in our DFT code: both charges' relaxations, the points of both curves, and the searches for lower electronic states (144 atoms): 423 s on one H100.", "HISS relaxation of the perfect supercell, and band edges in the primitive cell, in our DFT code (144 atoms): 34 s on one H200.", "r²SCAN in our DFT code: both charges' relaxations, the points of both curves, and the searches for lower electronic states (144 atoms): 1,129 s on 32 vCPUs (Intel Xeon 6975P-C).", "r²SCAN relaxation of the perfect supercell, and band edges in the primitive cell, in our DFT code (144 atoms): 17 s on 32 vCPUs (AMD EPYC)."]}